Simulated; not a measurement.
{"formula": "Rb6VCl8", "space_group": "Fm-3m", "property": "band gap", "method": {"name": "HSE06, without phonons or spin–orbit coupling", "program": "dft", "known_error": "In our tests on 44 magnetic insulators of 3d metals, HSE06 missed the measured gap, mostly an edge of absorption, by 0.7 eV on average, and was usually too wide."}, "notes": ["The least direct gap is taken within one spin.", "Excitations within a partly filled d shell can absorb light far below this gap.", "The remaining notes are on the crystal's structure and ground state.", "r²SCAN+U+rVV10 can choose the wrong magnetic order, or give one to a crystal that really has none."], "caution": "The crystal's structure or ground state is in some doubt; see the notes after the results.", "values": {"band_gap_eV": 3.54, "gap_type": "indirect", "valence_top_at": "X", "conduction_bottom_at": "Γ", "least_direct_gap_eV": 3.6, "least_direct_gap_at": "Γ", "sizes_of_the_largest_moments_within_atomic_spheres_μB": {"V": 2.56}}, "structure": {"cell": {"a": 12.825}, "sites": [["Rb", "24d", 0, 0.25, 0.25], ["V", "4a", 0, 0, 0], ["Cl", "8c", 0.25, 0.25, 0.25], ["Cl", "24e", 0.1997, 0, 0]], "relaxed_in": "r²SCAN+U+rVV10 (U = 1 eV on V)", "starting_structure": "a guess, made by putting other elements into another crystal's structure, and relaxing or resizing it with learned potentials"}, "ground_state": {"method": "r²SCAN+U+rVV10", "program": "dft", "energy_above_hull_meV_per_atom": 42, "band_gap_eV": 2.74, "magnetic_order": "ferromagnetic", "kind_of_order_is_decided_in_this_method": false}, "notes_on_the_results": {"notes": ["Both edges belong to the majority spin.", "The remaining notes are on the crystal's structure and ground state.", "The magnetic order is undecided, since the lowest states are too close to rank with confidence. The spins lie 9.1 Å or more apart and hardly couple, so they would be paramagnetic at all but the lowest temperatures."]}, "run_times": {"this_property": ["HSE06 single point with band energies (15 atoms, 16 k-points, bands at 2 k-points, spin-polarised): 50 s on 16 vCPUs (Intel Xeon)."]}}